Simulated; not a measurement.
{"formula": "ZnPdF5", "space_group": "C2/c", "property": "surface energy and band edges", "of": {"face": "(1 0 1)", "termination": "F, with ZnPdF3 at 0.25 Å beneath it as cut"}, "method": {"name": "r²SCAN on a slab", "program": "dft"}, "notes": ["The cut breaks 4.5 Pd–F (2.18 Å) and 4.5 Zn–F (1.99 Å) bonds per nm², for the two new faces together.", "The slab is bare and stoichiometric. A learned potential (PET-OMat) chose its cut and starting positions, from which r²SCAN relaxed it.", "The remaining notes are on the crystal's structure and ground state.", "r²SCAN can choose the wrong magnetic order, or give one to a crystal that really has none."], "caution": "Some of these results are doubtful; see the notes after them.", "structure": {"cell": {"a": 8.076, "b": 6.498, "c": 8.083, "beta": 115.07}, "sites": [["Zn", "4e", 0, 0.1062, 0.25], ["Pd", "4c", 0.25, 0.25, 0], ["F", "4e", 0, 0.7865, 0.25], ["F", "8f", 0.1148, 0.2985, 0.1477], ["F", "8f", 0.1994, 0.0442, 0.4941]], "relaxed_in": "r²SCAN", "starting_structure": "a calculated one from the Alexandria database", "slab": {"atoms": 70, "thickness_A": 10.8, "surface_cell": {"a": 6.5, "b": 13.63, "gamma": 90.0}}}, "values": {"surface_energy_J_per_m2": null, "ionisation_energy_eV": null, "electron_affinity_eV": null}, "ground_state": {"method": "r²SCAN", "program": "dft", "energy_above_hull_meV_per_atom": 70, "magnetic_order": "antiferromagnetic"}, "notes_on_the_results": {"notes": ["More than 3.5 Å below the face, neighbouring atoms move 0.8 Å against each other as the slab relaxes, so it may no longer be a piece of this crystal. So its figures are unreliable, and none is given as a value.", "The remaining notes are on the crystal's structure and ground state.", "Another structure of this formula, one built by analogy with a form of ZnNiF₅, in space group P-1, lies 10 meV per atom below the crystal.", "Without a U, the gap in r²SCAN of a compound with moments on an open d shell can be several times too narrow."], "on_the_method": {"known_error": "None applies, since it gives no value."}}, "run_times": {"this_property": ["The learned potential PET-OMat, first guess at the structure, which DFT may not use (14 atoms): 10 s on 4 vCPUs (Intel Xeon).", "The learned potential PET-OMat, screening and relaxations of candidate slabs, 4 runs: from 93 s (at most 96 atoms, 1 face) to 8.2 min (at most 96 atoms, 13 faces) on 16 vCPUs, summing to 15 min.", "r²SCAN relaxation in a fixed cell, 6 runs (spin-polarised, cell with vacuum): from 68 s (42 atoms, 8 k-points, 7 steps) to 2.5 min (70 atoms, 6 k-points, 12 steps) on 16 vCPUs (AMD EPYC), summing to 11 min.", "r²SCAN single point, 10 runs (spin-polarised): from 11 s (14 atoms, 192 k-points) to 2.1 min (70 atoms, 24 k-points, cell with vacuum) on 16 vCPUs (AMD EPYC), summing to 9.1 min.", "r²SCAN single point with band energies, 2 runs (70 atoms, spin-polarised, cell with vacuum): 1.8 min (18 k-points, bands at 22 k-points) and 2.4 min (24 k-points, bands at 29 k-points) on 16 vCPUs (AMD EPYC).", "r²SCAN single point with band energies (14 atoms, 45 k-points, bands at 1 k-point, spin-polarised): 15 s on 4 vCPUs (AMD EPYC).", "HSE06 single point with band energies (14 atoms, 45 k-points, bands at 7 k-points, spin-polarised): 36 s on 16 vCPUs (AMD EPYC).", "HSE06 single point, 2 runs (42 atoms, 8 k-points, spin-polarised, cell with vacuum): 2.2 to 6.8 min each on 16 vCPUs (AMD EPYC).", "Together these used 13 vCPU-hours.", "These runs were for 3 cuts of its faces together."]}}